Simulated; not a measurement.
{"pair": "O–Pd", "atomic_numbers": [8, 46], "series": ["Short-range repulsion between O and another atom", "Short-range repulsion between Pd and another atom"], "about": "The energy of two neutral atoms as they're pushed together, over that of the separate atoms in the same method. It sets how an ion scatters and slows in plasma etching, sputtering and implantation. Each value is that of the lowest electronic state found with the nuclei at rest. A real collision can be too fast to stay in that state, and can eject electrons, and in a solid the neighbours change the last few eV.", "method": "All-electron calculations in PySCF, spin-unrestricted, with scalar relativity (spin-free X2C), Gaussian nuclei, density fitting and no spin–orbit coupling. The basis is Dyall's uncontracted all-electron triple-zeta one, to which we added even-tempered diffuse functions, and d and f functions in its gaps. It has no counterpoise correction. Of the functionals, r²SCAN is the main one, and only ωB97M-V has a term for dispersion.", "search": "At each distance r²SCAN searched the spins and the numbers of filled σ, π, δ and φ orbitals, in the like double-zeta basis, with real orbitals and the symmetry C2v. It moved one electron at a time, tried the neighbouring distances' configurations and orbitals, and tried opposite spins on the two atoms. The other methods ranked up to twelve of its configurations within 2 eV of its lowest, in that basis. Its own lowest few and each of theirs were then run in the triple-zeta basis, where each method gives its lowest. They all start from r²SCAN's orbitals, so they can miss a state that it puts higher or lacks, as where Hartree–Fock would part the two spins further, or slide into another of the same symmetry. No solution's stability was tested, so one may be a saddle point, and too high. For each free atom, up to eight within 2 eV were run in every method. A d-block atom was also run from every high-spin filling of its s and d orbitals, and of their hybrids. Under about 100 eV, Hartree–Fock then made a like search of its own for the pair, and gives the lower of its two results. MP2 and CCSD(T) weren't run on that search's states.", "correlated_methods": "CCSD(T) is unrestricted MP2 in the triple-zeta basis, plus the difference between CCSD(T) and MP2 in the double-zeta one, without its highest empty orbitals. For the pair it's the lowest over the configurations that are lowest in r²SCAN, ωB97M-V or MP2. A run with an amplitude over 0.6 has broken down, and isn't counted, for the pair or for an atom. CCSD(T) also needs the same Hartree–Fock determinant in both bases. So under 100 eV it isn't given where a jump in the difference between their MP2 correlation energies suggests otherwise, as at about 0.2% of points. MP2 and CCSD(T) correlate the outer 34 of the 54 electrons, and are given only at distances where a gap still lies between those and the rest. In MP2 tests of four heavy pairs that freeze shallow shells, that raised the repulsion by up to 4% at 20 to 110 eV, and by up to 16% at a few eV.", "formulas": "ZBL, Kr–C and Molière aren't calculations of this pair. They're the general screened Coulomb formulas that simulators of sputtering and implantation use, with the last two on Firsov's screening length, as in SDTrimSP's manual (Mutzke et al., report IPP 2019-02).", "numerical_checks": "A sample of 89 pairs was searched again, about twice as widely. Atoms with open d shells are the hardest to search, and there is one such atom in 39 of those pairs, and two in 14. Of the sample's 1845 distances, the second search was over 0.05 eV lower at 5 (at worst by 0.08 eV, for Mg–La at 2.2 Å, or 4% of its energy of 2.11 eV), and the first at 4 (at worst by 0.12 eV, for Br–Zr at 2 Å, or 7.1% of its energy of -1.67 eV). At 24 test geometries of 12 pairs, a much finer grid, exact integrals on the same density, and dropping fewer nearly dependent functions each moved r²SCAN's repulsion by at most 0.004 eV, and at most 0.7%.", "lab_check": "This sort of pair hasn't been checked against measurements, which we have only for pairs of noble gases. Pairs of noble gases missed our check against 26 curves of 14 pairs, which were fitted to the scattering of fast beams between 1954 and 1974, and mostly come from one review (Leonas, Sov. Phys. Usp. 15, 266 (1973)). At the middles of those curves, from 0.4 to 78 eV, r²SCAN's closest approach is off by a mean 5.4% (the mark was 5%, the signed mean is +3.7% and the worst 13%), CCSD(T)'s by 5.4% and the ZBL formula's by 9.7%. In its changes between pairs, of a mean 0.61 Å, r²SCAN is off by 21% (the mark was a third), with the right sign in 219 of the 222 over 0.1 Å.", "free_atoms_in_r²SCAN": {"O": {"spin": 2, "highest_filled_level_eV": -7.9}, "Pd": {"spin": 0, "highest_filled_level_eV": -4.03, "spin_in_other_methods": {"Hartree–Fock": 2}}}, "energies_eV": [{"distance_Å": 0.2, "r²SCAN": 6996.0, "LDA": 6985.6, "PBE0": 6995.2, "ωB97M-V": 6997.8, "Hartree–Fock": 7003.3, "ZBL": 6937.8, "Kr–C": 6852.0, "Molière": 6636.2}, {"distance_Å": 0.25, "r²SCAN": 4349.0, "LDA": 4340.4, "PBE0": 4348.3, "ωB97M-V": 4350.4, "Hartree–Fock": 4354.2, "ZBL": 4318.6, "Kr–C": 4301.2, "Molière": 4242.9}, {"distance_Å": 0.3, "r²SCAN": 2832.2, "LDA": 2824.7, "PBE0": 2831.7, "ωB97M-V": 2833.5, "Hartree–Fock": 2836.1, "MP2": 2834.2, "CCSD(T)": 2834.1, "ZBL": 2842.4, "Kr–C": 2856.4, "Molière": 2895.6}, {"distance_Å": 0.35, "r²SCAN": 1931.4, "LDA": 1924.8, "PBE0": 1931.1, "ωB97M-V": 1932.8, "Hartree–Fock": 1934.6, "MP2": 1932.8, "CCSD(T)": 1932.7, "ZBL": 1949.6, "Kr–C": 1973.7, "Molière": 2068.8}, {"distance_Å": 0.4, "r²SCAN": 1372.7, "LDA": 1366.8, "PBE0": 1372.5, "ωB97M-V": 1374.1, "Hartree–Fock": 1375.4, "MP2": 1373.9, "CCSD(T)": 1373.8, "ZBL": 1381.0, "Kr–C": 1405.4, "Molière": 1527.7}, {"distance_Å": 0.45, "r²SCAN": 1004.0, "LDA": 998.9, "PBE0": 1003.9, "ωB97M-V": 1005.5, "Hartree–Fock": 1006.5, "MP2": 1005.2, "CCSD(T)": 1005.1, "ZBL": 1004.1, "Kr–C": 1024.9, "Molière": 1155.7}, {"distance_Å": 0.5, "r²SCAN": 739.7, "LDA": 735.3, "PBE0": 739.5, "ωB97M-V": 740.9, "Hartree–Fock": 741.4, "MP2": 740.8, "CCSD(T)": 740.4, "ZBL": 745.9, "Kr–C": 762.3, "Molière": 890.3}, {"distance_Å": 0.6, "r²SCAN": 398.6, "LDA": 395.1, "PBE0": 398.3, "ωB97M-V": 399.4, "Hartree–Fock": 399.1, "MP2": 399.0, "CCSD(T)": 398.7, "ZBL": 433.0, "Kr–C": 442.2, "Molière": 549.0}, {"distance_Å": 0.7, "r²SCAN": 219.3, "LDA": 216.5, "PBE0": 219.2, "ωB97M-V": 220.0, "Hartree–Fock": 219.9, "MP2": 219.6, "CCSD(T)": 219.4, "ZBL": 264.8, "Kr–C": 269.7, "Molière": 350.6}, {"distance_Å": 0.8, "r²SCAN": 125.1, "LDA": 122.6, "PBE0": 125.1, "ωB97M-V": 125.8, "Hartree–Fock": 126.5, "MP2": 125.4, "CCSD(T)": 125.4, "ZBL": 168.2, "Kr–C": 171.0, "Molière": 229.2}, {"distance_Å": 0.9, "r²SCAN": 73.06, "LDA": 70.79, "PBE0": 73.26, "ωB97M-V": 73.87, "Hartree–Fock": 75.52, "MP2": 73.33, "CCSD(T)": 73.57, "ZBL": 110.1, "Kr–C": 111.6, "Molière": 152.4}, {"distance_Å": 1.0, "r²SCAN": 42.55, "LDA": 40.47, "PBE0": 42.87, "ωB97M-V": 43.49, "Hartree–Fock": 45.58, "MP2": 42.89, "CCSD(T)": 43.15, "ZBL": 73.8, "Kr–C": 74.62, "Molière": 102.6}, {"distance_Å": 1.1, "r²SCAN": 23.93, "LDA": 21.99, "PBE0": 24.36, "ωB97M-V": 24.97, "Hartree–Fock": 27.37, "MP2": 24.22, "CCSD(T)": 24.56, "ZBL": 50.47, "Kr–C": 50.78, "Molière": 69.84}, {"distance_Å": 1.2, "r²SCAN": 12.42, "LDA": 10.61, "PBE0": 12.97, "ωB97M-V": 13.57, "Hartree–Fock": 16.26, "MP2": 12.59, "CCSD(T)": 13.07, "ZBL": 35.12, "Kr–C": 35.05, "Molière": 47.93}, {"distance_Å": 1.3, "r²SCAN": 5.396, "LDA": 3.714, "PBE0": 6.05, "ωB97M-V": 6.622, "Hartree–Fock": 9.332, "MP2": 5.484, "CCSD(T)": 6.066, "ZBL": 24.82, "Kr–C": 24.47, "Molière": 33.12}, {"distance_Å": 1.4, "r²SCAN": 1.214, "LDA": -0.339, "PBE0": 1.946, "ωB97M-V": 2.43, "Hartree–Fock": 5.203, "MP2": 1.261, "CCSD(T)": 1.841, "ZBL": 17.78, "Kr–C": 17.24, "Molière": 23.03}, {"distance_Å": 1.5, "r²SCAN": -1.168, "LDA": -2.601, "PBE0": -0.398, "ωB97M-V": -0.009, "Hartree–Fock": 2.751, "MP2": -0.793, "CCSD(T)": -0.469, "ZBL": 12.91, "Kr–C": 12.24, "Molière": 16.09}, {"distance_Å": 1.6, "r²SCAN": -2.428, "LDA": -3.751, "PBE0": -1.648, "ωB97M-V": -1.312, "Hartree–Fock": 1.164, "MP2": -1.799, "CCSD(T)": -1.712, "ZBL": 9.487, "Kr–C": 8.739, "Molière": 11.29}], "closest_approach": {"about": "The turning point of a head-on collision with that energy in the centre-of-mass frame, by interpolating each method's energies.", "values": [{"energy_eV": 1, "distance_Å": {"r²SCAN": 1.407, "LDA": 1.36, "PBE0": 1.434, "ωB97M-V": 1.451, "MP2": 1.409, "CCSD(T)": 1.43, "ZBL": 2.45, "Kr–C": 2.274, "Molière": 2.311}, "formulas'_errors_in_%_of_r²SCAN's_distance": {"ZBL": 74.1, "Kr–C": 61.6, "Molière": 64.2}, "of_the_methods_but_Hartree–Fock": {"spread_in_%_of_r²SCAN's_distance": 6.5, "against_ZBL": "all stop the atoms closer together"}}, {"energy_eV": 3, "distance_Å": {"r²SCAN": 1.35, "LDA": 1.314, "PBE0": 1.369, "ωB97M-V": 1.383, "Hartree–Fock": 1.488, "MP2": 1.351, "CCSD(T)": 1.366, "ZBL": 2.008, "Kr–C": 1.927, "Molière": 1.984}, "formulas'_errors_in_%_of_r²SCAN's_distance": {"ZBL": 48.7, "Kr–C": 42.7, "Molière": 46.9}, "of_the_methods_but_Hartree–Fock": {"spread_in_%_of_r²SCAN's_distance": 5.1, "against_ZBL": "all stop the atoms closer together"}}, {"energy_eV": 10, "distance_Å": {"r²SCAN": 1.229, "LDA": 1.207, "PBE0": 1.237, "ωB97M-V": 1.245, "Hartree–Fock": 1.288, "MP2": 1.231, "CCSD(T)": 1.238, "ZBL": 1.583, "Kr–C": 1.56, "Molière": 1.635}, "formulas'_errors_in_%_of_r²SCAN's_distance": {"ZBL": 28.8, "Kr–C": 26.9, "Molière": 33.0}, "of_the_methods_but_Hartree–Fock": {"spread_in_%_of_r²SCAN's_distance": 3.1, "against_ZBL": "all stop the atoms closer together"}}, {"energy_eV": 30, "distance_Å": {"r²SCAN": 1.062, "LDA": 1.051, "PBE0": 1.064, "ωB97M-V": 1.068, "Hartree–Fock": 1.082, "MP2": 1.064, "CCSD(T)": 1.065, "ZBL": 1.245, "Kr–C": 1.243, "Molière": 1.327}, "formulas'_errors_in_%_of_r²SCAN's_distance": {"ZBL": 17.2, "Kr–C": 17.1, "Molière": 25.0}, "of_the_methods_but_Hartree–Fock": {"spread_in_%_of_r²SCAN's_distance": 1.6, "against_ZBL": "all stop the atoms closer together"}}, {"energy_eV": 100, "distance_Å": {"r²SCAN": 0.841, "LDA": 0.837, "PBE0": 0.842, "ωB97M-V": 0.843, "Hartree–Fock": 0.845, "MP2": 0.842, "CCSD(T)": 0.842, "ZBL": 0.924, "Kr–C": 0.927, "Molière": 1.007}, "formulas'_errors_in_%_of_r²SCAN's_distance": {"ZBL": 9.8, "Kr–C": 10.2, "Molière": 19.7}, "of_the_methods_but_Hartree–Fock": {"spread_in_%_of_r²SCAN's_distance": 0.7, "against_ZBL": "all stop the atoms closer together"}}, {"energy_eV": 300, "distance_Å": {"r²SCAN": 0.647, "LDA": 0.645, "PBE0": 0.647, "ωB97M-V": 0.647, "Hartree–Fock": 0.647, "MP2": 0.647, "CCSD(T)": 0.647, "ZBL": 0.674, "Kr–C": 0.678, "Molière": 0.736}, "formulas'_errors_in_%_of_r²SCAN's_distance": {"ZBL": 4.1, "Kr–C": 4.8, "Molière": 13.8}, "of_the_methods_but_Hartree–Fock": {"spread_in_%_of_r²SCAN's_distance": 0.3, "against_ZBL": "all stop the atoms closer together"}}, {"energy_eV": 1000, "distance_Å": {"r²SCAN": 0.4507, "LDA": 0.4498, "PBE0": 0.4506, "ωB97M-V": 0.4509, "Hartree–Fock": 0.4511, "MP2": 0.4508, "CCSD(T)": 0.4508, "ZBL": 0.4507, "Kr–C": 0.454, "Molière": 0.4774}, "formulas'_errors_in_%_of_r²SCAN's_distance": {"ZBL": 0.0, "Kr–C": 0.8, "Molière": 5.9}, "of_the_methods_but_Hartree–Fock": {"spread_in_%_of_r²SCAN's_distance": 0.2, "against_ZBL": "they disagree on the sign"}}, {"energy_eV": 3000, "distance_Å": {"r²SCAN": 0.2929, "LDA": 0.2926, "PBE0": 0.2929, "ωB97M-V": 0.293, "Hartree–Fock": 0.2931, "ZBL": 0.2932, "Kr–C": 0.2937, "Molière": 0.2951}, "formulas'_errors_in_%_of_r²SCAN's_distance": {"ZBL": 0.1, "Kr–C": 0.3, "Molière": 0.7}, "of_the_methods_but_Hartree–Fock": {"spread_in_%_of_r²SCAN's_distance": 0.1, "against_ZBL": "all stop the atoms closer together"}}]}, "momentum_transfer_cross_section": {"about": "The classical scattering integral of 1 − cos θ over the impact area, at that energy in the centre-of-mass frame, by our own quadrature. A calculated curve counts only where it's positive, so the pair's attraction is left out. The nuclear stopping is the energy that the moving atom loses to one at rest, integrated over the impact area, and so is that area times half its loss in a head-on collision. It's for the elements' mean masses, and leaves out electronic stopping.", "values": [{"energy_eV": 100, "area_Å²": {"r²SCAN": 2.62, "LDA": 2.59, "PBE0": 2.62, "ωB97M-V": 2.63, "MP2": 2.62, "CCSD(T)": 2.63, "ZBL": 3.24, "Kr–C": 3.26, "Molière": 3.81}, "formulas'_errors_in_%_of_r²SCAN's_area": {"ZBL": 23.6, "Kr–C": 24.5, "Molière": 45.4}, "nuclear_stopping": {"O on Pd": {"energy_in_the_laboratory_eV": 115, "eV_Å²": {"r²SCAN": 68.4, "ZBL": 84.6}}, "Pd on O": {"energy_in_the_laboratory_eV": 765, "eV_Å²": {"r²SCAN": 455.0, "ZBL": 563.0}}}}, {"energy_eV": 300, "area_Å²": {"r²SCAN": 1.59, "LDA": 1.58, "PBE0": 1.59, "ωB97M-V": 1.59, "MP2": 1.59, "CCSD(T)": 1.59, "ZBL": 1.79, "Kr–C": 1.81, "Molière": 2.15}, "formulas'_errors_in_%_of_r²SCAN's_area": {"ZBL": 12.4, "Kr–C": 13.7, "Molière": 34.9}, "nuclear_stopping": {"O on Pd": {"energy_in_the_laboratory_eV": 345, "eV_Å²": {"r²SCAN": 125.0, "ZBL": 140.0}}, "Pd on O": {"energy_in_the_laboratory_eV": 2295, "eV_Å²": {"r²SCAN": 830.0, "ZBL": 933.0}}}}, {"energy_eV": 1000, "area_Å²": {"r²SCAN": 0.827, "LDA": 0.824, "PBE0": 0.826, "ωB97M-V": 0.827, "MP2": 0.827, "CCSD(T)": 0.827, "ZBL": 0.841, "Kr–C": 0.854, "Molière": 0.979}, "formulas'_errors_in_%_of_r²SCAN's_area": {"ZBL": 1.7, "Kr–C": 3.3, "Molière": 18.4}, "nuclear_stopping": {"O on Pd": {"energy_in_the_laboratory_eV": 1150, "eV_Å²": {"r²SCAN": 216.0, "ZBL": 220.0}}, "Pd on O": {"energy_in_the_laboratory_eV": 7652, "eV_Å²": {"r²SCAN": 1440.0, "ZBL": 1460.0}}}}, {"energy_eV": 3000, "area_Å²": {"r²SCAN": 0.378, "LDA": 0.378, "PBE0": 0.378, "ωB97M-V": 0.379, "ZBL": 0.378, "Kr–C": 0.382, "Molière": 0.405}, "formulas'_errors_in_%_of_r²SCAN's_area": {"ZBL": -0.1, "Kr–C": 1.0, "Molière": 7.0}, "nuclear_stopping": {"O on Pd": {"energy_in_the_laboratory_eV": 3451, "eV_Å²": {"r²SCAN": 297.0, "ZBL": 297.0}}, "Pd on O": {"energy_in_the_laboratory_eV": 22955, "eV_Å²": {"r²SCAN": 1970.0, "ZBL": 1970.0}}}}]}, "electronic_states": {"about": "In r²SCAN. The screening is the energy as a share of the bare nuclei's repulsion. The spin is the excess of electrons with one spin over those with the other, or 2S. Where S² is well over S(S + 1), the determinant mixes several spin states, and its spin needn't be the true ground state's. Other methods' spins are given where their lowest configuration's differs. A dipole is positive if the second atom's end is. The next configuration's energy is over the lowest's, and is given only where one that was run lies within 1 eV. It has to differ in its numbers of σ, π, δ or φ electrons, or of doubly filled orbitals.", "values": [{"distance_Å": 0.2, "screening": 0.264, "electrons": "24 σ, 22 π, 8 δ", "spin": 2, "S²": 2.02, "highest_filled_level_eV": -5.74, "dipole_D": -1.08, "starts_tried": 9}, {"distance_Å": 0.25, "screening": 0.205, "electrons": "24 σ, 22 π, 8 δ", "spin": 2, "S²": 2.01, "highest_filled_level_eV": -5.14, "dipole_D": -1.18, "next_configuration_eV": 0.51, "starts_tried": 14}, {"distance_Å": 0.3, "screening": 0.16, "electrons": "23 σ, 23 π, 8 δ", "spin": 2, "S²": 2.01, "highest_filled_level_eV": -4.52, "dipole_D": 1.97, "next_configuration_eV": 0.24, "starts_tried": 16}, {"distance_Å": 0.35, "screening": 0.128, "electrons": "23 σ, 23 π, 8 δ", "spin": 2, "S²": 2.01, "highest_filled_level_eV": -4.72, "dipole_D": 1.65, "next_configuration_eV": 0.59, "starts_tried": 14}, {"distance_Å": 0.4, "screening": 0.104, "electrons": "23 σ, 23 π, 8 δ", "spin": 2, "S²": 2.01, "highest_filled_level_eV": -4.79, "dipole_D": 1.1, "next_configuration_eV": 0.61, "starts_tried": 13}, {"distance_Å": 0.45, "screening": 0.0853, "electrons": "23 σ, 23 π, 8 δ", "spin": 2, "S²": 2.01, "highest_filled_level_eV": -4.62, "dipole_D": 0.33, "next_configuration_eV": 0.24, "starts_tried": 14}, {"distance_Å": 0.5, "screening": 0.0698, "electrons": "24 σ, 22 π, 8 δ", "spin": 2, "S²": 2.04, "highest_filled_level_eV": -5.13, "dipole_D": -3.09, "starts_tried": 14}, {"distance_Å": 0.6, "screening": 0.0451, "electrons": "24 σ, 22 π, 8 δ", "spin": 2, "S²": 2.04, "highest_filled_level_eV": -5.36, "dipole_D": -2.25, "starts_tried": 12}, {"distance_Å": 0.7, "screening": 0.029, "electrons": "24 σ, 22 π, 8 δ", "spin": 2, "S²": 2.03, "highest_filled_level_eV": -5.17, "dipole_D": -2.64, "starts_tried": 12}, {"distance_Å": 0.8, "screening": 0.0189, "electrons": "24 σ, 22 π, 8 δ", "spin": 2, "S²": 2.01, "highest_filled_level_eV": -5.07, "dipole_D": -3.01, "next_configuration_eV": 0.93, "starts_tried": 11}, {"distance_Å": 0.9, "screening": 0.0124, "electrons": "24 σ, 22 π, 8 δ", "spin": 2, "S²": 2.0, "highest_filled_level_eV": -5.02, "dipole_D": -3.09, "next_configuration_eV": 0.95, "starts_tried": 10}, {"distance_Å": 1.0, "screening": 0.00803, "electrons": "24 σ, 22 π, 8 δ", "spin": 2, "S²": 2.0, "highest_filled_level_eV": -4.87, "dipole_D": -2.69, "next_configuration_eV": 0.92, "starts_tried": 10}, {"distance_Å": 1.1, "screening": 0.00497, "electrons": "24 σ, 22 π, 8 δ", "spin": 2, "S²": 2.01, "highest_filled_level_eV": -4.94, "dipole_D": -1.86, "next_configuration_eV": 0.71, "starts_tried": 10}, {"distance_Å": 1.2, "screening": 0.00281, "electrons": "24 σ, 22 π, 8 δ", "spin": 2, "S²": 2.01, "highest_filled_level_eV": -5.1, "dipole_D": -0.84, "next_configuration_eV": 0.49, "starts_tried": 10}, {"distance_Å": 1.3, "screening": 0.00132, "electrons": "24 σ, 22 π, 8 δ", "spin": 2, "S²": 2.01, "highest_filled_level_eV": -5.26, "dipole_D": 0.22, "next_configuration_eV": 0.31, "starts_tried": 13}, {"distance_Å": 1.4, "screening": 0.000321, "electrons": "24 σ, 22 π, 8 δ", "spin": 2, "S²": 2.01, "highest_filled_level_eV": -5.36, "dipole_D": 1.22, "next_configuration_eV": 0.2, "starts_tried": 16}, {"distance_Å": 1.5, "screening": -0.000331, "electrons": "24 σ, 22 π, 8 δ", "spin": 2, "S²": 2.01, "highest_filled_level_eV": -5.41, "dipole_D": 2.08, "next_configuration_eV": 0.16, "starts_tried": 17}, {"distance_Å": 1.6, "screening": -0.000733, "electrons": "24 σ, 22 π, 8 δ", "spin": 2, "S²": 2.01, "highest_filled_level_eV": -5.44, "dipole_D": 2.76, "next_configuration_eV": 0.15, "starts_tried": 17}]}, "convergence_with_the_basis": [{"distance_Å": 0.3, "r²SCAN_eV": {"double_zeta": 2845.8, "triple_zeta": 2832.2, "quadruple_zeta": 2830.9}, "triple_over_quadruple_in_%": 0.0}, {"distance_Å": 0.7, "r²SCAN_eV": {"double_zeta": 224.4, "triple_zeta": 219.3, "quadruple_zeta": 218.5}, "triple_over_quadruple_in_%": 0.4}, {"distance_Å": 1.1, "r²SCAN_eV": {"double_zeta": 24.67, "triple_zeta": 23.93, "quadruple_zeta": 23.84}, "triple_over_quadruple_in_%": 0.4}, {"distance_Å": 1.3, "r²SCAN_eV": {"double_zeta": 5.683, "triple_zeta": 5.396, "quadruple_zeta": 5.373}, "triple_over_quadruple_in_%": 0.4}], "against_VASP": {"about": "How close VASP's PAW files can come. These are other runs than those above: r²SCAN without spin and with Fermi smearing of 0.3 eV, for the pair and its atoms, so that both codes treat spin and occupations alike. The values are free energies. VASP had its PBE-made files, a cubic box of 11 Å and the stated cutoff. Its error is against PySCF with all electrons, and includes those of its frozen cores, its overlapping spheres, its cutoff and its box, and that of PySCF's basis. The box's reached 3.5% in tests with Cs, at 3 eV. VASP's error is given as a percentage only where the all-electron repulsion is over 3 eV. A null is a run that didn't converge or finish, as VASP's may not where its spheres overlap far.", "values": [{"distance_Å": 0.8, "all_electrons_eV": 123.6, "VASP_eV": {"O and Pd at 400 eV": 105.4, "O and Pd_pv at 400 eV": 160.2, "O_h_GW and Pd_sv_GW at 900 eV": 133.5}, "error_in_%": {"O and Pd at 400 eV": -14.7, "O and Pd_pv at 400 eV": 29.6, "O_h_GW and Pd_sv_GW at 900 eV": 8.0}}, {"distance_Å": 0.9, "all_electrons_eV": 71.59, "VASP_eV": {"O and Pd at 400 eV": 64.62, "O and Pd_pv at 400 eV": 92.92, "O_h_GW and Pd_sv_GW at 900 eV": 75.2}, "error_in_%": {"O and Pd at 400 eV": -9.7, "O and Pd_pv at 400 eV": 29.8, "O_h_GW and Pd_sv_GW at 900 eV": 5.0}}, {"distance_Å": 1.0, "all_electrons_eV": 41.17, "VASP_eV": {"O and Pd at 400 eV": 38.62, "O and Pd_pv at 400 eV": 52.26, "O_h_GW and Pd_sv_GW at 900 eV": 42.78}, "error_in_%": {"O and Pd at 400 eV": -6.2, "O and Pd_pv at 400 eV": 26.9, "O_h_GW and Pd_sv_GW at 900 eV": 3.9}}, {"distance_Å": 1.1, "all_electrons_eV": 22.58, "VASP_eV": {"O and Pd at 400 eV": 21.56, "O and Pd_pv at 400 eV": 27.82, "O_h_GW and Pd_sv_GW at 900 eV": 23.34}, "error_in_%": {"O and Pd at 400 eV": -4.5, "O and Pd_pv at 400 eV": 23.2, "O_h_GW and Pd_sv_GW at 900 eV": 3.4}}, {"distance_Å": 1.2, "all_electrons_eV": 11.04, "VASP_eV": {"O and Pd at 400 eV": 10.56, "O and Pd_pv at 400 eV": 13.39, "O_h_GW and Pd_sv_GW at 900 eV": 11.36}, "error_in_%": {"O and Pd at 400 eV": -4.3, "O and Pd_pv at 400 eV": 21.3, "O_h_GW and Pd_sv_GW at 900 eV": 2.9}}, {"distance_Å": 1.3, "all_electrons_eV": 3.929, "VASP_eV": {"O and Pd at 400 eV": 3.715, "O and Pd_pv at 400 eV": 4.984, "O_h_GW and Pd_sv_GW at 900 eV": 4.058}, "error_in_%": {"O and Pd at 400 eV": -5.4, "O and Pd_pv at 400 eV": 26.9, "O_h_GW and Pd_sv_GW at 900 eV": 3.3}}, {"distance_Å": 1.4, "all_electrons_eV": -0.319, "VASP_eV": {"O and Pd at 400 eV": -0.394, "O and Pd_pv at 400 eV": 0.146, "O_h_GW and Pd_sv_GW at 900 eV": -0.265}}, {"distance_Å": 1.5, "all_electrons_eV": -2.729, "VASP_eV": {"O and Pd at 400 eV": -2.748, "O and Pd_pv at 400 eV": -2.537, "O_h_GW and Pd_sv_GW at 900 eV": -2.707}}, {"distance_Å": 1.6, "all_electrons_eV": -3.981, "VASP_eV": {"O and Pd at 400 eV": -3.989, "O and Pd_pv at 400 eV": -3.904, "O_h_GW and Pd_sv_GW at 900 eV": -3.972}}, {"distance_Å": 1.8, "all_electrons_eV": -4.626, "VASP_eV": {"O and Pd at 400 eV": -4.649, "O and Pd_pv at 400 eV": -4.606, "O_h_GW and Pd_sv_GW at 900 eV": -4.623}}, {"distance_Å": 2.0, "all_electrons_eV": -4.222, "VASP_eV": {"O and Pd at 400 eV": -4.255, "O and Pd_pv at 400 eV": -4.216, "O_h_GW and Pd_sv_GW at 900 eV": -4.22}}]}, "run_times": ["a free atom's levels in PySCF, in r²SCAN and then Hartree–Fock, to choose its frozen core, 2 runs (1 atoms): 2 to 4 s each on 16 vCPUs (AMD EPYC).", "all-electron runs of a free atom in PySCF: a search of its configurations in r²SCAN, and then LDA, PBE0, ωB97M-V, Hartree–Fock, MP2 and CCSD(T), 2 runs (1 atoms): 7 to 82 s each on 16 vCPUs (AMD EPYC).", "all-electron runs of the pair at each distance in PySCF: a search of its configurations in r²SCAN, and then LDA, PBE0, ωB97M-V, Hartree–Fock, MP2 and CCSD(T) (2 atoms): 2,549 s on 32 vCPUs (AMD EPYC).", "a search of the pair's configurations, in all-electron Hartree–Fock in PySCF (2 atoms): 363 s on 16 vCPUs (AMD EPYC).", "all-electron runs of a free atom in PySCF, from each high-spin filling of its s and d orbitals: r²SCAN, LDA, PBE0, ωB97M-V, Hartree–Fock, MP2 and CCSD(T) (1 atoms): 130 s on 16 vCPUs (AMD EPYC).", "all-electron r²SCAN single points without spin in PySCF, of the pair and its atoms (2 atoms): 76 s on 16 vCPUs (AMD EPYC)."]}